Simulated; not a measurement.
{"formula": "BS", "space_group": "P-3m1", "property": "band gap", "method": {"name": "HSE06, without phonons or spin–orbit coupling, but for the values that name the coupling", "program": "dft", "known_error": "In our tests on 150 semiconductors to which it gave 1 to 4 eV, HSE06 missed the measured gap by 0.3 eV on average, and was up to about 1 eV too narrow in ionic ones."}, "notes": ["HSE06's band edges were sought on its k-mesh, at points where the ground state's bands lie at or near their edges, and where its own levels pointed to a narrower gap. So a place that symmetry doesn't fix is usually taken from those bands, and is only rough.", "Coordinates of k are in the reciprocal axes of the conventional cell."], "structure": {"cell": {"a": 3.051, "c": 6.908}, "sites": [["B", "2c", 0, 0, 0.1229], ["S", "2d", "1/3", "2/3", 0.2437]], "relaxed_in": "r²SCAN+rVV10", "starting_structure": "a calculated one from the Alexandria database"}, "values": {"band_gap_eV": 3.03, "gap_type": "indirect", "valence_top_at": "A", "conduction_bottom_at": "near k = (0.33, 0, 0.13)", "least_direct_gap_eV": 4.32, "least_direct_gap_at": "near k = (0.11, 0, 0.44)", "band_gap_with_spin_orbit_eV": 3.03}, "measured": ["Measured on BS (rhombohedral (r-BS), R-3m): optical gap 3.1 eV (powder, absorption onset at 400 nm, p-type, UV-vis absorption)."], "ground_state": {"method": "r²SCAN+rVV10", "program": "dft", "energy_above_hull_meV_per_atom": 0, "band_gap_eV": 2.3, "magnetic_order": "none"}, "notes_on_the_results": {"notes": ["Spin–orbit coupling doesn't change the gap in r²SCAN on this structure, and so is taken not to change HSE06's."]}, "run_times": {"this_property": ["HSE06 single point with band energies, 2 runs (4 atoms, 243 k-points): 8 s (bands at 4 k-points) and 8 s (bands at 2 k-points) on 16 vCPUs (AMD EPYC).", "r²SCAN single point, 2 runs (4 atoms): 4 s (243 k-points) and 5 s (864 k-points) on 4 vCPUs (AMD EPYC).", "r²SCAN single point with band energies, 2 runs (4 atoms, 243 k-points): 4 s (bands at 26 k-points) and 5 s (bands at 140 k-points) on 4 vCPUs (AMD EPYC).", "r²SCAN+SOC single point with band energies (4 atoms, 243 k-points, with a search for the band edges over many further k-points): 6 s on 4 vCPUs (AMD EPYC).", "Together these used 5.9 vCPU-minutes.", "Of these, the runs added for a study of the band edges with spin–orbit coupling (methods run: r²SCAN, r²SCAN+SOC) used 96 vCPU-seconds.", "A calculation may also rest on runs that weren't added for it."]}}